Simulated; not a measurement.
{"material": "amorphous Tb₂Ti₂O₇ on GaN", "family": "amorphous insulators on GaN and silicon carbide", "design": {"channel": "GaN", "host": "Tb", "guest": "Ti", "share": 0.5, "nitrogen": 0}, "what": "one periodic stack of amorphous Tb₂Ti₂O₇ and GaN(0001), with two interfaces", "formula": "Ga120Tb20Ti20H18N120O79", "method": "Quenched from the melt with the learned potential PET-MAD, and partly relaxed in r²SCAN (our DFT code) with the channel's inner planes held. The barriers use this stack's line-up, HSE06 edges for the channel, and dielectric-dependent PBE0 edges for the vibrating glass. The channel is two mirrored halves, whose backs are capped with hydrogen and face each other across a gap.", "check_against_measurements": {"summary": "Barriers for holes were compared with 18 photoemission values from three groups, mostly of simple oxides on GaN. A change of insulator within one group's values was 0.63 eV off, against 1.03 eV for predicting no change, but among the metal oxides alone it was hardly better than predicting no change. Barriers for electrons failed the same check (1.6 eV off, no better than no change), and oxynitrides, the interface's own dipole and the other properties are unchecked.", "properties": {"barrier for holes": {"bar": "missed, with an error in a change of 0.63 eV, where 0.5 was allowed and predicting no change gives 1.03", "least_change_taken_as_resolved": "0.65 eV"}}, "failed": {"barrier for electrons": "an error in a change of 1.63 eV, against a bar of 0.50 and 1.60 for predicting no change"}}, "known_limit": "Against 12 measured cases on GaN and SiC, ten of this method's conduction edges were within about 0.8 eV, as often high as low. MgO's was about 3 eV too low, and that of an oxide of Al and Ti 1.5 eV too high. So a change in the barrier for electrons between insulators was no better than predicting none. Where our DFT code holds a lanthanide's 4f shell in the core, it uses pslibrary's PAW files with an added f projector. That projector was set by agreement with VASP, so a repeat in VASP isn't wholly independent.", "caveats": ["The learned potential treated Tb as Y. DFT has Tb with its 4f shell in the core, so the edges leave out any 4f levels.", "By our own rule, a cell is partly crystallised if its cations' strongest Bragg peak is over half a perfect crystal's. Glassy ones have 0.15 to 0.4 of it, and some lie between.", "The hybrid's gaps of these glasses can miss those of real films by about 2 eV either way. Silica's is 9.9 eV against a measured 8.9 (Afanas'ev and Stesmans, 2000), and MgO's barriers on GaN are 2.3 eV for holes and 0.1 for electrons, against a measured 1.2 and 2.8 (Supardan and colleagues, 2019)."], "against_photoemission": "This very pair wasn't compared. In the check's TiO₂ on GaN, the insulator's conduction edge over the channel's valence edge is 0.53 eV above one group's measured value, and the barrier for holes is 0.34 eV above one group's measured value. This design may miss by another amount.", "quench_ps": 14.1, "partly_crystallised": false, "strongest_bragg_peak_of_the_cations": 0.303, "barriers_ev": {"electrons": 0.886, "holes": 1.189}, "r2scan_gap_at_one_k_point_ev": 2.35, "largest_force_left_ev_angstrom": 0.081, "structure_from_learned_potential": {"lattice_angstrom": [[9.567, 5.524, 0.0], [-9.567, 5.524, 0.0], [0.0, 0.0, 46.791]], "sites_fractional": [["Ga", 0.9982, 0.5004, 0.5995], ["Ga", 0.1551, 0.8278, 0.599], ["Ga", 0.9969, 0.9961, 0.6016], ["Ga", 0.1611, 0.3285, 0.599], ["Ga", 0.3285, 0.6659, 0.5999], ["Ga", 0.3285, 0.165, 0.5991], ["Ga", 0.4974, 0.5022, 0.598], ["Ga", 0.6645, 0.8377, 0.6005], ["Ga", 0.4922, 0.9989, 0.5971], ["Ga", 0.6653, 0.3344, 0.599], ["Ga", 0.8251, 0.6667, 0.6003], ["Ga", 0.8318, 0.1647, 0.6009], ["N", 0.1636, 0.665, 0.5855], ["N", 0.3247, 0.9971, 0.5856], ["N", 0.1621, 0.1634, 0.5861], ["N", 0.3276, 0.4982, 0.5861], ["N", 0.4948, 0.832, 0.5857], ["N", 0.4979, 0.3336, 0.5855], ["N", 0.6602, 0.6703, 0.5855], ["N", 0.8323, 0.0002, 0.5866], ["N", 0.6648, 0.1663, 0.5864], ["N", 0.8316, 0.501, 0.5863], ["N", 0.9927, 0.8316, 0.5853], ["N", 0.9944, 0.3309, 0.5859], ["Ga", 0.1665, 0.6665, 0.5441], ["Ga", 0.3316, 0.9995, 0.5439], ["Ga", 0.1655, 0.1656, 0.5444], ["Ga", 0.3324, 0.4999, 0.5442], ["Ga", 0.4996, 0.8324, 0.5441], ["Ga", 0.4999, 0.3333, 0.544], ["Ga", 0.6665, 0.6678, 0.5442], ["Ga", 0.8336, 0.9999, 0.5448], ["Ga", 0.6675, 0.167, 0.5443], ["Ga", 0.8336, 0.5008, 0.5445], ["Ga", 0.9988, 0.8335, 0.5443], ["Ga", 0.9989, 0.3328, 0.5443], ["N", 0.0, 0.5, 0.5305], ["N", 0.1667, 0.8333, 0.5305], ["N", 0.0, 0.0, 0.5305], ["N", 0.1667, 0.3333, 0.5305], ["N", 0.3333, 0.6667, 0.5305], ["N", 0.3333, 0.1667, 0.5305], ["N", 0.5, 0.5, 0.5305], ["N", 0.6667, 0.8333, 0.5305], ["N", 0.5, 0.0, 0.5305], ["N", 0.6667, 0.3333, 0.5305], ["N", 0.8333, 0.6667, 0.5305], ["N", 0.8333, 0.1667, 0.5305], ["Ga", 0.0, 0.5, 0.4886], ["Ga", 0.1667, 0.8333, 0.4886], ["Ga", 0.0, 0.0, 0.4886], ["Ga", 0.1667, 0.3333, 0.4886], ["Ga", 0.3333, 0.6667, 0.4886], ["Ga", 0.3333, 0.1667, 0.4886], ["Ga", 0.5, 0.5, 0.4886], ["Ga", 0.6667, 0.8333, 0.4886], ["Ga", 0.5, 0.0, 0.4886], ["Ga", 0.6667, 0.3333, 0.4886], ["Ga", 0.8333, 0.6667, 0.4886], ["Ga", 0.8333, 0.1667, 0.4886], ["N", 0.1667, 0.6667, 0.4749], ["N", 0.3333, 1.0, 0.4749], ["N", 0.1667, 0.1667, 0.4749], ["N", 0.3333, 0.5, 0.4749], ["N", 0.5, 0.8333, 0.4749], ["N", 0.5, 0.3333, 0.4749], ["N", 0.6667, 0.6667, 0.4749], ["N", 0.8333, 1.0, 0.4749], ["N", 0.6667, 0.1667, 0.4749], ["N", 0.8333, 0.5, 0.4749], ["N", 0.0, 0.8333, 0.4749], ["N", 1.0, 0.3333, 0.4749], ["Ga", 0.1667, 0.6667, 0.4331], ["Ga", 0.3333, 1.0, 0.4331], ["Ga", 0.1667, 0.1667, 0.4331], ["Ga", 0.3333, 0.5, 0.4331], ["Ga", 0.5, 0.8333, 0.4331], ["Ga", 0.5, 0.3333, 0.4331], ["Ga", 0.6667, 0.6667, 0.4331], ["Ga", 0.8333, 1.0, 0.4331], ["Ga", 0.6667, 0.1667, 0.4331], ["Ga", 0.8333, 0.5, 0.4331], ["Ga", 0.0, 0.8333, 0.4331], ["Ga", 1.0, 0.3333, 0.4331], ["N", 0.0, 0.5, 0.4194], ["N", 0.1667, 0.8333, 0.4194], ["N", 0.0, 0.0, 0.4194], ["N", 0.1667, 0.3333, 0.4194], ["N", 0.3333, 0.6667, 0.4194], ["N", 0.3333, 0.1667, 0.4194], ["N", 0.5, 0.5, 0.4194], ["N", 0.6667, 0.8333, 0.4194], ["N", 0.5, 0.0, 0.4194], ["N", 0.6667, 0.3333, 0.4194], ["N", 0.8333, 0.6667, 0.4194], ["N", 0.8333, 0.1667, 0.4194], ["Ga", 0.0, 0.5, 0.3776], ["Ga", 0.1667, 0.8333, 0.3776], ["Ga", 0.0, 0.0, 0.3776], ["Ga", 0.1667, 0.3333, 0.3776], ["Ga", 0.3333, 0.6667, 0.3776], ["Ga", 0.3333, 0.1667, 0.3776], ["Ga", 0.5, 0.5, 0.3776], ["Ga", 0.6667, 0.8333, 0.3776], ["Ga", 0.5, 0.0, 0.3776], ["Ga", 0.6667, 0.3333, 0.3776], ["Ga", 0.8333, 0.6667, 0.3776], ["Ga", 0.8333, 0.1667, 0.3776], ["N", 0.1667, 0.6667, 0.3639], ["N", 0.3333, 1.0, 0.3639], ["N", 0.1667, 0.1667, 0.3639], ["N", 0.3333, 0.5, 0.3639], ["N", 0.5, 0.8333, 0.3639], ["N", 0.5, 0.3333, 0.3639], ["N", 0.6667, 0.6667, 0.3639], ["N", 0.8333, 1.0, 0.3639], ["N", 0.6667, 0.1667, 0.3639], ["N", 0.8333, 0.5, 0.3639], ["N", 0.0, 0.8333, 0.3639], ["N", 1.0, 0.3333, 0.3639], ["H", 0.3333, 1.0, 0.3421], ["H", 0.1667, 0.1667, 0.3421], ["H", 0.3333, 0.5, 0.3421], ["H", 0.5, 0.8333, 0.3421], ["H", 0.6667, 0.6667, 0.3421], ["H", 0.6667, 0.1667, 0.3421], ["H", 0.8333, 0.5, 0.3421], ["H", 0.0, 0.8333, 0.3421], ["H", 1.0, 0.3333, 0.3421], ["Ga", 0.006, 0.4984, 0.9988], ["Ga", 0.1725, 0.8349, 0.999], ["Ga", 0.0096, 0.0018, 0.9996], ["Ga", 0.1693, 0.3321, 0.0006], ["Ga", 0.342, 0.6703, 0.0013], ["Ga", 0.3399, 0.1666, 0.003], ["Ga", 0.5002, 0.4961, 0.0017], ["Ga", 0.6715, 0.8329, 0.0001], ["Ga", 0.5047, 0.0017, 0.0014], ["Ga", 0.6693, 0.3361, 0.0014], ["Ga", 0.834, 0.6654, 0.999], ["Ga", 0.8399, 0.1688, 0.9991], ["N", 0.1709, 0.6677, 0.0129], ["N", 0.337, 0.9969, 0.0149], ["N", 0.1711, 0.167, 0.0144], ["N", 0.3349, 0.4999, 0.014], ["N", 0.5081, 0.8368, 0.0149], ["N", 0.5035, 0.3326, 0.0158], ["N", 0.6681, 0.6657, 0.0138], ["N", 0.8407, 0.0012, 0.0125], ["N", 0.6731, 0.1696, 0.0135], ["N", 0.8405, 0.5023, 0.0131], ["N", 0.0023, 0.8314, 0.0126], ["N", 0.0033, 0.333, 0.0142], ["Ga", 0.1668, 0.6668, 0.0549], ["Ga", 0.3335, 0.9987, 0.056], ["Ga", 0.1667, 0.1667, 0.0558], ["Ga", 0.3333, 0.4999, 0.0557], ["Ga", 0.5013, 0.8339, 0.0559], ["Ga", 0.5006, 0.3333, 0.0566], ["Ga", 0.6672, 0.6669, 0.0554], ["Ga", 0.8345, 0.0005, 0.0549], ["Ga", 0.6679, 0.1672, 0.0554], ["Ga", 0.835, 0.5008, 0.055], ["Ga", 0.0003, 0.8329, 0.0548], ["Ga", 0.0002, 0.3335, 0.0554], ["N", 0.0, 0.5, 0.0692], ["N", 0.1667, 0.8333, 0.0692], ["N", 0.0, 0.0, 0.0692], ["N", 0.1667, 0.3333, 0.0692], ["N", 0.3333, 0.6667, 0.0692], ["N", 0.3333, 0.1667, 0.0692], ["N", 0.5, 0.5, 0.0692], ["N", 0.6667, 0.8333, 0.0692], ["N", 0.5, 0.0, 0.0692], ["N", 0.6667, 0.3333, 0.0692], ["N", 0.8333, 0.6667, 0.0692], ["N", 0.8333, 0.1667, 0.0692], ["Ga", 0.0, 0.5, 0.111], ["Ga", 0.1667, 0.8333, 0.111], ["Ga", 0.0, 0.0, 0.111], ["Ga", 0.1667, 0.3333, 0.111], ["Ga", 0.3333, 0.6667, 0.111], ["Ga", 0.3333, 0.1667, 0.111], ["Ga", 0.5, 0.5, 0.111], ["Ga", 0.6667, 0.8333, 0.111], ["Ga", 0.5, 0.0, 0.111], ["Ga", 0.6667, 0.3333, 0.111], ["Ga", 0.8333, 0.6667, 0.111], ["Ga", 0.8333, 0.1667, 0.111], ["N", 0.1667, 0.6667, 0.1247], ["N", 0.3333, 1.0, 0.1247], ["N", 0.1667, 0.1667, 0.1247], ["N", 0.3333, 0.5, 0.1247], ["N", 0.5, 0.8333, 0.1247], ["N", 0.5, 0.3333, 0.1247], ["N", 0.6667, 0.6667, 0.1247], ["N", 0.8333, 1.0, 0.1247], ["N", 0.6667, 0.1667, 0.1247], ["N", 0.8333, 0.5, 0.1247], ["N", 0.0, 0.8333, 0.1247], ["N", 1.0, 0.3333, 0.1247], ["Ga", 0.1667, 0.6667, 0.1665], ["Ga", 0.3333, 1.0, 0.1665], ["Ga", 0.1667, 0.1667, 0.1665], ["Ga", 0.3333, 0.5, 0.1665], ["Ga", 0.5, 0.8333, 0.1665], ["Ga", 0.5, 0.3333, 0.1665], ["Ga", 0.6667, 0.6667, 0.1665], ["Ga", 0.8333, 1.0, 0.1665], ["Ga", 0.6667, 0.1667, 0.1665], ["Ga", 0.8333, 0.5, 0.1665], ["Ga", 0.0, 0.8333, 0.1665], ["Ga", 1.0, 0.3333, 0.1665], ["N", 0.0, 0.5, 0.1802], ["N", 0.1667, 0.8333, 0.1802], ["N", 0.0, 0.0, 0.1802], ["N", 0.1667, 0.3333, 0.1802], ["N", 0.3333, 0.6667, 0.1802], ["N", 0.3333, 0.1667, 0.1802], ["N", 0.5, 0.5, 0.1802], ["N", 0.6667, 0.8333, 0.1802], ["N", 0.5, 0.0, 0.1802], ["N", 0.6667, 0.3333, 0.1802], ["N", 0.8333, 0.6667, 0.1802], ["N", 0.8333, 0.1667, 0.1802], ["Ga", 0.0, 0.5, 0.222], ["Ga", 0.1667, 0.8333, 0.222], ["Ga", 0.0, 0.0, 0.222], ["Ga", 0.1667, 0.3333, 0.222], ["Ga", 0.3333, 0.6667, 0.222], ["Ga", 0.3333, 0.1667, 0.222], ["Ga", 0.5, 0.5, 0.222], ["Ga", 0.6667, 0.8333, 0.222], ["Ga", 0.5, 0.0, 0.222], ["Ga", 0.6667, 0.3333, 0.222], ["Ga", 0.8333, 0.6667, 0.222], ["Ga", 0.8333, 0.1667, 0.222], ["N", 0.1667, 0.6667, 0.2357], ["N", 0.3333, 1.0, 0.2357], ["N", 0.1667, 0.1667, 0.2357], ["N", 0.3333, 0.5, 0.2357], ["N", 0.5, 0.8333, 0.2357], ["N", 0.5, 0.3333, 0.2357], ["N", 0.6667, 0.6667, 0.2357], ["N", 0.8333, 1.0, 0.2357], ["N", 0.6667, 0.1667, 0.2357], ["N", 0.8333, 0.5, 0.2357], ["N", 0.0, 0.8333, 0.2357], ["N", 1.0, 0.3333, 0.2357], ["H", 0.3333, 1.0, 0.2575], ["H", 0.1667, 0.1667, 0.2575], ["H", 0.3333, 0.5, 0.2575], ["H", 0.5, 0.8333, 0.2575], ["H", 0.6667, 0.6667, 0.2575], ["H", 0.6667, 0.1667, 0.2575], ["H", 0.8333, 0.5, 0.2575], ["H", 0.0, 0.8333, 0.2575], ["H", 1.0, 0.3333, 0.2575], ["O", 0.2861, 0.0813, 0.8039], ["O", 0.8594, 0.7445, 0.7442], ["O", 0.3349, 0.1374, 0.9647], ["O", 0.4337, 0.3856, 0.7464], ["O", 0.8364, 0.0997, 0.7177], ["O", 0.8299, 0.5571, 0.6922], ["O", 0.3279, 0.8329, 0.8084], ["O", 0.035, 0.4899, 0.9599], ["O", 0.9105, 0.4208, 0.856], ["Ti", 0.5255, 0.3649, 0.8305], ["Tb", 0.2018, 0.6746, 0.9335], ["O", 0.9982, 0.993, 0.6408], ["Ti", 0.2556, 0.926, 0.8236], ["O", 0.5526, 0.5488, 0.9135], ["O", 0.1827, 0.8487, 0.959], ["Tb", 0.863, 0.9853, 0.9306], ["O", 0.2406, 0.4673, 0.7364], ["Tb", 0.4824, 0.8205, 0.7808], ["Ti", 0.6294, 0.0202, 0.6571], ["O", 0.816, 0.1469, 0.6414], ["O", 0.0195, 0.3485, 0.6848], ["O", 0.6582, 0.932, 0.8087], ["Tb", 0.9367, 0.245, 0.8697], ["Ti", 0.3356, 0.4273, 0.7747], ["Tb", 0.6875, 0.6602, 0.8788], ["O", 0.4893, 0.459, 0.9633], ["O", 0.1602, 0.7151, 0.7461], ["O", 0.8474, 0.8387, 0.8228], ["O", 0.2896, 0.1867, 0.9141], ["Ti", 0.6559, 0.5006, 0.942], ["O", 0.199, 0.9388, 0.9041], ["Tb", 0.0614, 0.0527, 0.7988], ["O", 0.6532, 0.83, 0.8655], ["O", 0.4113, 0.1015, 0.7267], ["Ti", 0.7748, 0.9394, 0.8368], ["O", 0.8777, 0.9085, 0.696], ["O", 0.9739, 0.4351, 0.733], ["O", 0.4085, 0.8, 0.9114], ["Tb", 0.0248, 0.25, 0.7432], ["O", 0.858, 0.1834, 0.9594], ["O", 0.3932, 0.5988, 0.7859], ["O", 0.7279, 0.1022, 0.8542], ["Tb", 0.2939, 0.8363, 0.665], ["O", 0.6607, 0.3482, 0.9622], ["O", 0.6763, 0.8445, 0.9602], ["Ti", 0.239, 0.064, 0.7151], ["O", 0.6722, 0.996, 0.9164], ["O", 0.7199, 0.4453, 0.909], ["O", 0.0918, 0.8443, 0.8487], ["Tb", 0.6853, 0.2063, 0.9336], ["O", 0.135, 0.3176, 0.6384], ["Tb", 0.7032, 0.1516, 0.8078], ["O", 0.8695, 0.6381, 0.8687], ["O", 0.794, 0.6446, 0.9599], ["Ti", 0.1485, 0.4656, 0.659], ["O", 0.6517, 0.5441, 0.8373], ["Ti", 0.8554, 0.4146, 0.7625], ["Ti", 0.4946, 0.3391, 0.6523], ["Tb", 0.4631, 0.2067, 0.7703], ["O", 0.656, 0.341, 0.6392], ["O", 0.4722, 0.3416, 0.6907], ["O", 0.8969, 0.8466, 0.8996], ["O", 0.3489, 0.1884, 0.6383], ["Ti", 0.8142, 0.9265, 0.7321], ["O", 0.3722, 0.9975, 0.8562], ["Ti", 0.0348, 0.7831, 0.7576], ["O", 0.6829, 0.3566, 0.7481], ["O", 0.3073, 0.479, 0.6798], ["O", 0.5158, 0.8883, 0.6858], ["O", 0.5164, 0.1247, 0.9017], ["Tb", 0.6032, 0.0501, 0.7237], ["O", 0.0373, 0.0024, 0.9592], ["Tb", 0.9812, 0.1293, 0.6711], ["O", 0.184, 0.6355, 0.6896], ["Ti", 0.8836, 0.4902, 0.889], ["O", 0.1827, 0.2048, 0.7095], ["O", 0.0003, 0.1856, 0.9104], ["O", 0.5545, 0.0591, 0.7711], ["O", 0.631, 0.8698, 0.742], ["O", 0.1394, 0.9694, 0.7467], ["Tb", 0.509, 0.6756, 0.6661], ["O", 0.3186, 0.6581, 0.6402], ["Tb", 0.5338, 0.9484, 0.8773], ["O", 0.0409, 0.6519, 0.9031], ["Tb", 0.8315, 0.3836, 0.6707], ["O", 0.376, 0.7033, 0.9627], ["O", 0.9315, 0.0286, 0.7615], ["Tb", 0.8928, 0.6699, 0.8222], ["O", 0.1302, 0.8055, 0.6375], ["Ti", 0.0306, 0.8055, 0.886], ["O", 0.4969, 0.4974, 0.6381], ["O", 0.427, 0.2752, 0.8627], ["Tb", 0.3349, 0.396, 0.928], ["Tb", 0.9554, 0.7959, 0.6663], ["O", 0.4206, 0.3659, 0.8013], ["O", 0.4797, 0.9979, 0.6372], ["Ti", 0.1545, 0.5751, 0.7253], ["Ti", 0.3682, 0.1208, 0.8859], ["O", 0.9107, 0.5754, 0.781], ["O", 0.1592, 0.2723, 0.7804], ["O", 0.1824, 0.928, 0.6895], ["O", 0.801, 0.6708, 0.6379], ["Ti", 0.366, 0.4153, 0.7089], ["O", 0.6071, 0.2804, 0.811], ["O", 0.6444, 0.8625, 0.6397], ["O", 0.1627, 0.3199, 0.9612], ["O", 0.8871, 0.3397, 0.9099], ["O", 0.5286, 0.007, 0.9618], ["Ti", 0.0313, 0.3361, 0.9371], ["Ti", 0.2002, 0.0198, 0.9424], ["O", 0.8754, 0.2782, 0.7794], ["O", 0.5352, 0.593, 0.7074], ["O", 0.9556, 0.1075, 0.8354], ["O", 0.6695, 0.1652, 0.6836], ["Ti", 0.5297, 0.8623, 0.9429], ["Tb", 0.6896, 0.5424, 0.7241], ["O", 0.1829, 0.4685, 0.9157], ["O", 0.0072, 0.4877, 0.6391], ["O", 0.0617, 0.838, 0.7947]]}, "structure_after_r2scan": {"lattice_angstrom": [[9.567, 5.524, 0.0], [-9.567, 5.524, 0.0], [0.0, 0.0, 46.791]], "sites_fractional": [["Ga", 0.9989, 0.5008, 0.5995], ["Ga", 0.156, 0.8287, 0.599], ["Ga", 0.9976, 0.9968, 0.6013], ["Ga", 0.1617, 0.3296, 0.5989], ["Ga", 0.3292, 0.6669, 0.5999], ["Ga", 0.3296, 0.1661, 0.5991], ["Ga", 0.498, 0.5029, 0.5979], ["Ga", 0.6654, 0.8386, 0.6002], ["Ga", 0.4932, 0.9996, 0.597], ["Ga", 0.6662, 0.3354, 0.5989], ["Ga", 0.8258, 0.6674, 0.6], ["Ga", 0.8324, 0.1654, 0.6007], ["N", 0.1642, 0.6658, 0.5855], ["N", 0.3258, 0.9982, 0.5857], ["N", 0.1632, 0.1646, 0.5861], ["N", 0.3282, 0.4991, 0.5861], ["N", 0.4955, 0.8328, 0.5857], ["N", 0.4988, 0.3345, 0.5855], ["N", 0.6608, 0.6709, 0.5853], ["N", 0.8332, 0.0012, 0.5864], ["N", 0.6653, 0.167, 0.5864], ["N", 0.8324, 0.5016, 0.5862], ["N", 0.9935, 0.8322, 0.5852], ["N", 0.9952, 0.3316, 0.5859], ["Ga", 0.1665, 0.6666, 0.5442], ["Ga", 0.3317, 0.9996, 0.544], ["Ga", 0.1657, 0.1658, 0.5444], ["Ga", 0.3325, 0.5, 0.5443], ["Ga", 0.4996, 0.8325, 0.5441], ["Ga", 0.5, 0.3335, 0.544], ["Ga", 0.6665, 0.6679, 0.5441], ["Ga", 0.8338, 0.0001, 0.5447], ["Ga", 0.6675, 0.1672, 0.5443], ["Ga", 0.8338, 0.5009, 0.5445], ["Ga", 0.9989, 0.8335, 0.5443], ["Ga", 0.999, 0.3329, 0.5443], ["N", 0.0, 0.5, 0.5305], ["N", 0.1667, 0.8333, 0.5305], ["N", 0.0, 0.0, 0.5305], ["N", 0.1667, 0.3333, 0.5305], ["N", 0.3333, 0.6667, 0.5305], ["N", 0.3333, 0.1667, 0.5305], ["N", 0.5, 0.5, 0.5305], ["N", 0.6667, 0.8333, 0.5305], ["N", 0.5, 0.0, 0.5305], ["N", 0.6667, 0.3333, 0.5305], ["N", 0.8333, 0.6667, 0.5305], ["N", 0.8333, 0.1667, 0.5305], ["Ga", 0.0, 0.5, 0.4886], ["Ga", 0.1667, 0.8333, 0.4886], ["Ga", 0.0, 0.0, 0.4886], ["Ga", 0.1667, 0.3333, 0.4886], ["Ga", 0.3333, 0.6667, 0.4886], ["Ga", 0.3333, 0.1667, 0.4886], ["Ga", 0.5, 0.5, 0.4886], ["Ga", 0.6667, 0.8333, 0.4886], ["Ga", 0.5, 0.0, 0.4886], ["Ga", 0.6667, 0.3333, 0.4886], ["Ga", 0.8333, 0.6667, 0.4886], ["Ga", 0.8333, 0.1667, 0.4886], ["N", 0.1667, 0.6667, 0.4749], ["N", 0.3333, 1.0, 0.4749], ["N", 0.1667, 0.1667, 0.4749], ["N", 0.3333, 0.5, 0.4749], ["N", 0.5, 0.8333, 0.4749], ["N", 0.5, 0.3333, 0.4749], ["N", 0.6667, 0.6667, 0.4749], ["N", 0.8333, 1.0, 0.4749], ["N", 0.6667, 0.1667, 0.4749], ["N", 0.8333, 0.5, 0.4749], ["N", 0.0, 0.8333, 0.4749], ["N", 1.0, 0.3333, 0.4749], ["Ga", 0.1667, 0.6667, 0.4331], ["Ga", 0.3333, 1.0, 0.4331], ["Ga", 0.1667, 0.1667, 0.4331], ["Ga", 0.3333, 0.5, 0.4331], ["Ga", 0.5, 0.8333, 0.4331], ["Ga", 0.5, 0.3333, 0.4331], ["Ga", 0.6667, 0.6667, 0.4331], ["Ga", 0.8333, 1.0, 0.4331], ["Ga", 0.6667, 0.1667, 0.4331], ["Ga", 0.8333, 0.5, 0.4331], ["Ga", 0.0, 0.8333, 0.4331], ["Ga", 1.0, 0.3333, 0.4331], ["N", 0.0, 0.5, 0.4194], ["N", 0.1667, 0.8333, 0.4194], ["N", 0.0, 0.0, 0.4194], ["N", 0.1667, 0.3333, 0.4194], ["N", 0.3333, 0.6667, 0.4194], ["N", 0.3333, 0.1667, 0.4194], ["N", 0.5, 0.5, 0.4194], ["N", 0.6667, 0.8333, 0.4194], ["N", 0.5, 0.0, 0.4194], ["N", 0.6667, 0.3333, 0.4194], ["N", 0.8333, 0.6667, 0.4194], ["N", 0.8333, 0.1667, 0.4194], ["Ga", 0.0, 0.5, 0.3776], ["Ga", 0.1667, 0.8333, 0.3776], ["Ga", 0.0, 0.0, 0.3776], ["Ga", 0.1667, 0.3333, 0.3776], ["Ga", 0.3333, 0.6667, 0.3776], ["Ga", 0.3333, 0.1667, 0.3776], ["Ga", 0.5, 0.5, 0.3776], ["Ga", 0.6667, 0.8333, 0.3776], ["Ga", 0.5, 0.0, 0.3776], ["Ga", 0.6667, 0.3333, 0.3776], ["Ga", 0.8333, 0.6667, 0.3776], ["Ga", 0.8333, 0.1667, 0.3776], ["N", 0.1667, 0.6667, 0.3639], ["N", 0.3333, 1.0, 0.3639], ["N", 0.1667, 0.1667, 0.3639], ["N", 0.3333, 0.5, 0.3639], ["N", 0.5, 0.8333, 0.3639], ["N", 0.5, 0.3333, 0.3639], ["N", 0.6667, 0.6667, 0.3639], ["N", 0.8333, 1.0, 0.3639], ["N", 0.6667, 0.1667, 0.3639], ["N", 0.8333, 0.5, 0.3639], ["N", 0.0, 0.8333, 0.3639], ["N", 1.0, 0.3333, 0.3639], ["H", 0.3333, 1.0, 0.3421], ["H", 0.1667, 0.1667, 0.3421], ["H", 0.3333, 0.5, 0.3421], ["H", 0.5, 0.8333, 0.3421], ["H", 0.6667, 0.6667, 0.3421], ["H", 0.6667, 0.1667, 0.3421], ["H", 0.8333, 0.5, 0.3421], ["H", 0.0, 0.8333, 0.3421], ["H", 1.0, 0.3333, 0.3421], ["Ga", 0.0057, 0.4981, 0.9988], ["Ga", 0.1717, 0.8348, 0.9992], ["Ga", 0.0087, 0.0013, 0.9995], ["Ga", 0.1686, 0.3317, 0.0006], ["Ga", 0.3417, 0.6706, 0.0012], ["Ga", 0.3388, 0.1665, 0.0025], ["Ga", 0.4999, 0.4959, 0.0017], ["Ga", 0.6705, 0.8329, 0.0], ["Ga", 0.5047, 0.0021, 0.0013], ["Ga", 0.6688, 0.3356, 0.0017], ["Ga", 0.8331, 0.6646, 0.9987], ["Ga", 0.8397, 0.1691, 0.9988], ["N", 0.1707, 0.6677, 0.0129], ["N", 0.3369, 0.9976, 0.0146], ["N", 0.1705, 0.1665, 0.0143], ["N", 0.3348, 0.5001, 0.0138], ["N", 0.5079, 0.8373, 0.0148], ["N", 0.5026, 0.332, 0.0157], ["N", 0.668, 0.6657, 0.0136], ["N", 0.8402, 0.0012, 0.0123], ["N", 0.6732, 0.1694, 0.0135], ["N", 0.8402, 0.5023, 0.013], ["N", 0.0015, 0.8309, 0.0125], ["N", 0.0031, 0.333, 0.0141], ["Ga", 0.1668, 0.6668, 0.0549], ["Ga", 0.3336, 0.9991, 0.0559], ["Ga", 0.1667, 0.1666, 0.0557], ["Ga", 0.3332, 0.4999, 0.0556], ["Ga", 0.5013, 0.834, 0.0559], ["Ga", 0.5003, 0.3331, 0.0565], ["Ga", 0.6671, 0.6669, 0.0553], ["Ga", 0.8345, 0.0006, 0.0548], ["Ga", 0.6679, 0.1671, 0.0553], ["Ga", 0.835, 0.501, 0.055], ["Ga", 1.0, 0.8327, 0.0548], ["Ga", 0.0001, 0.3334, 0.0554], ["N", 0.0, 0.5, 0.0692], ["N", 0.1667, 0.8333, 0.0692], ["N", 0.0, 0.0, 0.0692], ["N", 0.1667, 0.3333, 0.0692], ["N", 0.3333, 0.6667, 0.0692], ["N", 0.3333, 0.1667, 0.0692], ["N", 0.5, 0.5, 0.0692], ["N", 0.6667, 0.8333, 0.0692], ["N", 0.5, 0.0, 0.0692], ["N", 0.6667, 0.3333, 0.0692], ["N", 0.8333, 0.6667, 0.0692], ["N", 0.8333, 0.1667, 0.0692], ["Ga", 0.0, 0.5, 0.111], ["Ga", 0.1667, 0.8333, 0.111], ["Ga", 0.0, 0.0, 0.111], ["Ga", 0.1667, 0.3333, 0.111], ["Ga", 0.3333, 0.6667, 0.111], ["Ga", 0.3333, 0.1667, 0.111], ["Ga", 0.5, 0.5, 0.111], ["Ga", 0.6667, 0.8333, 0.111], ["Ga", 0.5, 0.0, 0.111], ["Ga", 0.6667, 0.3333, 0.111], ["Ga", 0.8333, 0.6667, 0.111], ["Ga", 0.8333, 0.1667, 0.111], ["N", 0.1667, 0.6667, 0.1247], ["N", 0.3333, 1.0, 0.1247], ["N", 0.1667, 0.1667, 0.1247], ["N", 0.3333, 0.5, 0.1247], ["N", 0.5, 0.8333, 0.1247], ["N", 0.5, 0.3333, 0.1247], ["N", 0.6667, 0.6667, 0.1247], ["N", 0.8333, 1.0, 0.1247], ["N", 0.6667, 0.1667, 0.1247], ["N", 0.8333, 0.5, 0.1247], ["N", 0.0, 0.8333, 0.1247], ["N", 1.0, 0.3333, 0.1247], ["Ga", 0.1667, 0.6667, 0.1665], ["Ga", 0.3333, 1.0, 0.1665], ["Ga", 0.1667, 0.1667, 0.1665], ["Ga", 0.3333, 0.5, 0.1665], ["Ga", 0.5, 0.8333, 0.1665], ["Ga", 0.5, 0.3333, 0.1665], ["Ga", 0.6667, 0.6667, 0.1665], ["Ga", 0.8333, 1.0, 0.1665], ["Ga", 0.6667, 0.1667, 0.1665], ["Ga", 0.8333, 0.5, 0.1665], ["Ga", 0.0, 0.8333, 0.1665], ["Ga", 1.0, 0.3333, 0.1665], ["N", 0.0, 0.5, 0.1802], ["N", 0.1667, 0.8333, 0.1802], ["N", 0.0, 0.0, 0.1802], ["N", 0.1667, 0.3333, 0.1802], ["N", 0.3333, 0.6667, 0.1802], ["N", 0.3333, 0.1667, 0.1802], ["N", 0.5, 0.5, 0.1802], ["N", 0.6667, 0.8333, 0.1802], ["N", 0.5, 0.0, 0.1802], ["N", 0.6667, 0.3333, 0.1802], ["N", 0.8333, 0.6667, 0.1802], ["N", 0.8333, 0.1667, 0.1802], ["Ga", 0.0, 0.5, 0.222], ["Ga", 0.1667, 0.8333, 0.222], ["Ga", 0.0, 0.0, 0.222], ["Ga", 0.1667, 0.3333, 0.222], ["Ga", 0.3333, 0.6667, 0.222], ["Ga", 0.3333, 0.1667, 0.222], ["Ga", 0.5, 0.5, 0.222], ["Ga", 0.6667, 0.8333, 0.222], ["Ga", 0.5, 0.0, 0.222], ["Ga", 0.6667, 0.3333, 0.222], ["Ga", 0.8333, 0.6667, 0.222], ["Ga", 0.8333, 0.1667, 0.222], ["N", 0.1667, 0.6667, 0.2357], ["N", 0.3333, 1.0, 0.2357], ["N", 0.1667, 0.1667, 0.2357], ["N", 0.3333, 0.5, 0.2357], ["N", 0.5, 0.8333, 0.2357], ["N", 0.5, 0.3333, 0.2357], ["N", 0.6667, 0.6667, 0.2357], ["N", 0.8333, 1.0, 0.2357], ["N", 0.6667, 0.1667, 0.2357], ["N", 0.8333, 0.5, 0.2357], ["N", 0.0, 0.8333, 0.2357], ["N", 1.0, 0.3333, 0.2357], ["H", 0.3333, 1.0, 0.2575], ["H", 0.1667, 0.1667, 0.2575], ["H", 0.3333, 0.5, 0.2575], ["H", 0.5, 0.8333, 0.2575], ["H", 0.6667, 0.6667, 0.2575], ["H", 0.6667, 0.1667, 0.2575], ["H", 0.8333, 0.5, 0.2575], ["H", 0.0, 0.8333, 0.2575], ["H", 1.0, 0.3333, 0.2575], ["O", 0.284, 0.0772, 0.8041], ["O", 0.8637, 0.7492, 0.744], ["O", 0.3305, 0.1413, 0.9638], ["O", 0.4331, 0.3858, 0.7467], ["O", 0.8371, 0.1012, 0.7168], ["O", 0.8319, 0.5615, 0.6923], ["O", 0.3265, 0.8303, 0.8085], ["O", 0.0337, 0.4896, 0.9599], ["O", 0.9027, 0.4162, 0.8552], ["Ti", 0.5217, 0.3615, 0.8305], ["Tb", 0.1992, 0.6749, 0.9333], ["O", 0.9982, 0.9932, 0.6404], ["Ti", 0.2501, 0.9202, 0.8235], ["O", 0.5503, 0.5409, 0.9132], ["O", 0.1813, 0.8484, 0.9593], ["Tb", 0.86, 0.9838, 0.9304], ["O", 0.2413, 0.4698, 0.7366], ["Tb", 0.4832, 0.821, 0.7806], ["Ti", 0.6328, 0.0223, 0.657], ["O", 0.8182, 0.1507, 0.6411], ["O", 0.0224, 0.3513, 0.6849], ["O", 0.6588, 0.9327, 0.8085], ["Tb", 0.9429, 0.247, 0.8691], ["Ti", 0.334, 0.4265, 0.7748], ["Tb", 0.6809, 0.6583, 0.8785], ["O", 0.4894, 0.4596, 0.9633], ["O", 0.1602, 0.7157, 0.7461], ["O", 0.8442, 0.8365, 0.8229], ["O", 0.2785, 0.1777, 0.913], ["Ti", 0.6538, 0.4963, 0.9423], ["O", 0.1926, 0.9308, 0.9042], ["Tb", 0.0592, 0.0503, 0.7984], ["O", 0.6484, 0.8291, 0.8651], ["O", 0.4106, 0.1009, 0.7261], ["Ti", 0.7739, 0.9398, 0.837], ["O", 0.877, 0.9098, 0.6956], ["O", 0.9729, 0.4373, 0.732], ["O", 0.4067, 0.7989, 0.9114], ["Tb", 0.026, 0.2523, 0.7424], ["O", 0.8572, 0.1832, 0.959], ["O", 0.3928, 0.5976, 0.7865], ["O", 0.7308, 0.1014, 0.8545], ["Tb", 0.297, 0.8421, 0.6656], ["O", 0.6588, 0.3461, 0.9626], ["O", 0.6732, 0.845, 0.9602], ["Ti", 0.2371, 0.0639, 0.7156], ["O", 0.6689, 0.996, 0.9162], ["O", 0.7139, 0.4319, 0.9094], ["O", 0.0856, 0.8342, 0.8487], ["Tb", 0.6846, 0.2077, 0.9327], ["O", 0.1387, 0.3214, 0.6383], ["Tb", 0.7072, 0.1554, 0.8081], ["O", 0.8614, 0.6325, 0.8692], ["O", 0.7944, 0.642, 0.9595], ["Ti", 0.1512, 0.4682, 0.659], ["O", 0.6465, 0.5412, 0.8369], ["Ti", 0.8536, 0.4126, 0.7616], ["Ti", 0.4976, 0.3423, 0.6523], ["Tb", 0.4596, 0.2032, 0.7705], ["O", 0.6585, 0.3443, 0.6391], ["O", 0.4769, 0.347, 0.6908], ["O", 0.8923, 0.8443, 0.8989], ["O", 0.3522, 0.1911, 0.6383], ["Ti", 0.8146, 0.9294, 0.7315], ["O", 0.3651, 0.9925, 0.8562], ["Ti", 0.0361, 0.7845, 0.7576], ["O", 0.6811, 0.349, 0.7467], ["O", 0.3089, 0.4809, 0.6801], ["O", 0.5189, 0.8904, 0.6858], ["O", 0.5107, 0.1213, 0.9013], ["Tb", 0.605, 0.054, 0.7236], ["O", 0.0337, 0.9994, 0.9591], ["Tb", 0.9841, 0.1312, 0.6712], ["O", 0.1862, 0.6379, 0.6896], ["Ti", 0.8772, 0.4848, 0.8885], ["O", 0.1823, 0.2044, 0.7093], ["O", 0.0001, 0.1852, 0.9104], ["O", 0.5547, 0.0599, 0.7716], ["O", 0.6319, 0.8729, 0.7417], ["O", 0.1423, 0.9732, 0.7481], ["Tb", 0.5107, 0.6789, 0.6659], ["O", 0.3203, 0.6602, 0.6402], ["Tb", 0.5304, 0.9464, 0.877], ["O", 0.0359, 0.6459, 0.9023], ["Tb", 0.8339, 0.3857, 0.671], ["O", 0.3742, 0.704, 0.9627], ["O", 0.9311, 0.0304, 0.7609], ["Tb", 0.8871, 0.6648, 0.8222], ["O", 0.1332, 0.809, 0.6375], ["Ti", 0.0248, 0.7991, 0.886], ["O", 0.4975, 0.4987, 0.6379], ["O", 0.4211, 0.2714, 0.8625], ["Tb", 0.3317, 0.3895, 0.9281], ["Tb", 0.9555, 0.7957, 0.6665], ["O", 0.4174, 0.3612, 0.8012], ["O", 0.4828, 0.9997, 0.6371], ["Ti", 0.1555, 0.5763, 0.7252], ["Ti", 0.3618, 0.1159, 0.8855], ["O", 0.9023, 0.5725, 0.7798], ["O", 0.1583, 0.2722, 0.7803], ["O", 0.1797, 0.9268, 0.6903], ["O", 0.801, 0.6711, 0.6375], ["Ti", 0.3714, 0.4196, 0.709], ["O", 0.6072, 0.282, 0.8108], ["O", 0.647, 0.8656, 0.6392], ["O", 0.161, 0.3188, 0.9614], ["O", 0.8899, 0.3401, 0.9094], ["O", 0.5265, 0.0087, 0.9616], ["Ti", 0.0306, 0.3363, 0.937], ["Ti", 0.1959, 0.0155, 0.9423], ["O", 0.8766, 0.2782, 0.7784], ["O", 0.5382, 0.5965, 0.7077], ["O", 0.9549, 0.1073, 0.8344], ["O", 0.6705, 0.1676, 0.6832], ["Ti", 0.527, 0.8634, 0.943], ["Tb", 0.6918, 0.5436, 0.7248], ["O", 0.1837, 0.468, 0.9158], ["O", 0.0092, 0.489, 0.639], ["O", 0.0606, 0.8343, 0.795]]}, "definitions": "The barrier for holes is the channel's valence edge less the insulator's, and that for electrons is the insulator's conduction edge less the channel's. By our own rule, the glass's valence edge passes over one filled level for every 20 anions, which in oxides usually puts it 0.2 to 0.7 eV under the highest, and with nitrogen can put it further. Its conduction edge passes over up to as many empty levels that are spread over fewer than ten atoms.", "run_times": ["r²SCAN and HSE06 on the channel's crystal in our DFT code (4 atoms): 11 s on 16 vCPUs (Intel Xeon).", "melt, quench and vibrations of the glass with PET-MAD, 6 runs (99 atoms): 1,045 to 2,031 s each on 4 vCPUs (AMD EPYC, Intel Xeon).", "r²SCAN relaxation of the glass in our DFT code, 6 runs (99 atoms): 206 to 1,854 s each on 16 vCPUs (Intel Xeon).", "levels of the glass in our DFT code, once with HSE06 and twice with dielectric-dependent PBE0, 6 runs (99 atoms): 380 to 604 s each on 16 vCPUs (Intel Xeon).", "melt and quench of the insulator on the channel with PET-MAD, 10 runs (287 atoms): 563 to 1,709 s each on 16 vCPUs (AMD EPYC, Intel Xeon).", "r²SCAN relaxation of the stack in our DFT code, 10 runs (377 atoms): 482 to 1,513 s each on 16 vCPUs (Intel Xeon)."]}